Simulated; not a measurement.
{"formula": "Sc3NiGe2", "space_group": "Pnma", "property": "relaxed structure and formation energy", "method": {"name": "r²SCAN", "program": "dft", "known_error": "On alloys and other crystals with few anions or none in our tests, it missed measured formation enthalpies by 0.05 eV per atom and volumes by 1.5% on average. Its competing phases and elements may have used any of our builds. Put on one zero, their energies agreed within 0.13 meV per atom in nine of ten, but about one magnetic run in fifty ended in another state."}, "notes": ["A learned potential took the relaxation's first steps, and DFT finished it. No distortion of lower symmetry was looked for, except any that an order of spins or orbitals brings, so the crystal may be unstable against one.", "The hull is built from a list of measured and predicted phases of these elements, in the same method. Most of those were relaxed by a learned potential and then loosely by DFT, which in a few left the potential's cell as it was.", "In our tests the cohesive energies of 22 transition metals missed by 0.4 eV per atom on average, and a compound carries its elements' errors in proportion.", "The states at the Fermi level are averaged over about 0.1 eV.", "A label such as Sc1 counts that element's sites, in the structure's order.", "The formation energy is relative to hcp Sc (ferromagnetic in r²SCAN, unlike the real metal; the moments lower that metal by about 40 meV per Sc atom), ferromagnetic fcc Ni and diamond Ge.", "Our list of phases has no other structure of this formula, so none was compared."], "structure": {"cell": {"a": 10.706, "b": 3.975, "c": 10.469}, "sites": [["Sc", "4c", 0.0556, 0.25, 0.1261], ["Sc", "4c", 0.2228, 0.25, 0.8021], ["Sc", "4c", 0.3781, 0.25, 0.0588], ["Ni", "4c", 0.1297, 0.25, 0.3653], ["Ge", "4c", 0.31, 0.25, 0.5004], ["Ge", "4c", 0.4873, 0.25, 0.8122]], "relaxed_in": "r²SCAN", "before_relaxation": {"source": "a calculated one from the Alexandria database", "space_group": "Pnma", "cell": {"a": 10.77, "b": 4.021, "c": 10.397}, "sites": [["Sc", "4c", 0.0537, 0.25, 0.1265], ["Sc", "4c", 0.223, 0.25, 0.8031], ["Sc", "4c", 0.3761, 0.25, 0.0612], ["Ni", "4c", 0.1276, 0.25, 0.3689], ["Ge", "4c", 0.3113, 0.25, 0.5032], ["Ge", "4c", 0.4886, 0.25, 0.8127]]}}, "values": {"formation_energy_eV_per_atom": -0.845, "energy_above_hull_meV_per_atom": 18, "cohesive_energy_eV_per_atom": 4.93, "band_gap_eV": 0.0, "states_at_fermi_level_per_eV_per_atom": 0.51, "unenhanced_sommerfeld_coefficient_mJ_per_K2_per_mol_of_atoms": 1.2, "density_g_per_cm3": 5.05, "volume_Å3_per_atom": 18.56, "magnetic_order": "none", "dimensions_of_bonding": 3, "is_polar": false, "nearest_neighbours_Å": {"Ni–Ge": 2.39, "Sc–Ni": 2.62, "Sc–Ge": 2.78}, "neighbours": {"Sc1": "1 Ni at 2.63 Å, 5 Ge (2 at 2.78, 2 at 2.82 and 1 at 2.94 Å) and 7 Sc at 3.51 to 3.66 Å", "Sc2": "2 Ni at 2.62 Å, 5 Ge (4 at 2.79 to 2.90 and 1 at 3.29 Å) and 7 Sc at 3.16 to 3.66 Å", "Sc3": "5 Ge (2 at 2.80, 1 at 2.83 and 2 at 2.89 Å), 3 Ni (1 at 2.81 and 2 at 2.84 Å) and 6 Sc at 3.16 to 3.52 Å", "Ni": "3 Ge (1 at 2.39 and 2 at 2.41 Å) and 6 Sc at 2.62 to 2.84 Å", "Ge1": "1 Ni at 2.39 Å and 8 Sc at 2.78 to 3.29 Å", "Ge2": "2 Ni at 2.41 Å (111° apart) and 7 Sc at 2.79 to 2.83 Å"}, "shortest_distances_of_other_pairs_Å": {"Ge–Ge": 3.78, "Ni–Ni": 3.97}, "lowest_mixture_of_other_formulas": [{"formula": "Sc5Ge3", "space_group": "P6_3/mcm", "share_of_atoms": 0.571, "formation_energy_eV_per_atom": -0.919, "structure_is_from": "the Materials Project"}, {"formula": "ScNiGe", "space_group": "Pnma", "share_of_atoms": 0.357, "formation_energy_eV_per_atom": -0.849, "structure_is_from": "the Materials Project"}, {"formula": "ScNi2", "space_group": "Fd-3m", "share_of_atoms": 0.071, "formation_energy_eV_per_atom": -0.488, "structure_is_from": "the Materials Project"}], "energy_above_that_mixture_meV_per_atom": 18}, "notes_on_the_results": {"notes": ["The relaxed crystal is itself among the listed phases, one from Alexandria.", "No lower state came from starting with parallel or opposed spins. The first, coarse run had moments, which died in the relaxation."]}, "run_times": {"relaxation_and_ground_state": ["The learned potential PET-OMat, first guess at the structure, which DFT may not use (24 atoms): 9 s on 4 vCPUs (Intel Xeon).", "r²SCAN single point, 13 runs: from 24 s (24 atoms, 84 k-points, light settings) to 5.8 min (48 atoms, 54 k-points, spin-polarised, light settings) on 4 vCPUs, summing to 27 min.", "r²SCAN single point (24 atoms, 84 k-points, spin-polarised, light settings): 20 s on 16 vCPUs (Intel Xeon 6975P-C).", "r²SCAN relaxation, 2 runs (24 atoms, 90 k-points, spin-polarised): 3.7 min (6 steps) and 6.6 min (7 steps) on 4 vCPUs.", "r²SCAN single point with band energies (24 atoms, 96 k-points, bands at 117 k-points): 2.1 min on 4 vCPUs (Intel Xeon 6975P-C).", "Together these used 2.7 vCPU-hours."]}}